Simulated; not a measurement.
{"defect": "a vacancy of O", "place": "0.1 Å into the amorphous HfO₂ from interface 3, the second interface of SiO₂ with HfO₂", "stack": "HfO₂/SiO₂ on Si(001)", "series": ["the O vacancy in a stack of HfO₂/SiO₂ on Si(001), by its depth at interface 3, the second interface of SiO₂ with HfO₂"], "model": "The clean cell has 289 atoms and is 10.9 × 10.9 Å in the plane. It repeats 16 Å of Si, 6 Å of amorphous SiO₂, 10 Å of amorphous HfO₂ and 6 Å of amorphous SiO₂, with no vacuum. The cell is a periodic stack of 16 Å of Si(001), at its own r²SCAN lattice in the plane, and 10 Å of amorphous HfO₂, of about 9.5 g/cm³, with 6 Å of amorphous SiO₂ between them on each side. The channel's two faces have 24 Si–O and 4 Si–H bonds, and 2 Si–Si between their own atoms. The film has just enough oxygen to close every shell. The learned potentials NEP89 and PET-MAD melted the film and cooled it over about 160 ps, with restraints that kept the faces' chosen bonds, the layers and a small dipole, and kept it from crystallising. It was chosen from several such quenches for a clean gap and a weak field in the channel, in r²SCAN. r²SCAN made and undid 24 defects in it, to let it settle, and relaxed its atoms and its period. A real interface has many local structures, and this is only one model.", "method": "Plane-wave PAW DFT in our DFT code, with waves that fade out about a cutoff of 510 eV and end at 561, the one k-point (¼, ¼, ¼) and 0.01 eV of Gaussian smearing. The meta-GGA r²SCAN and the screened hybrid HSE06 each relaxed all the atoms, at a fixed lattice. The learned potential PET-MAD, which knows no charge, relaxed 44 starts near this site and proposed 12 forms. Rough neutral single points, and then the relaxed states' orbitals, suggested which charges could be stable with the Fermi level between about -1.6 and 2.7 eV on HSE06's scale below. No charge past ±4 was tried, nor past ±2 in a cell that differs from the clean one only by an O atom or an added H. r²SCAN relaxed the likeliest forms, and some that were built by rule, with the charge +2, +1 or 0. In each charge that it held, it also relaxed any new form among the lowest two that another learned potential found from those forms and 32 or more distortions. That search had two rounds, whose starts and forms are counted together, repeats included. The second had more and other distortions, and handed up to twice as many forms to r²SCAN. HSE06 relaxed the lowest of them and further starts, with the charge +2, +1 or 0. Each charge's lowest state was then solved again, in every functional, with a free spin and a search for lower electronic states. A charge counts only if it stays at the defect. Its periodic images are removed by this study's own solution of Komsa and Pasquarello's model, with a Gaussian charge and a fitted dipole between layers of calculated permittivity, lined up at the far atoms. As a check, HSE06 relaxed each state again in a cell of twice the area, without that search. A layer's band edges are calculated apart, in the same functional on a k-mesh, and lined up by the potential at its inner atoms. They are the bulk material's, and lack a thin layer's confinement, though a monolayer's are those of the lone sheet. A crystal's have r²SCAN's shift from spin–orbit coupling, which nothing else has, and a glass's lie in the tails of its bands. No energy has vibrations or temperature.", "known_errors": "Against 10 measured levels of dangling bonds at Si and SiC under SiO₂, HSE06 was 0.58 eV off on average (28% of the gap). That failed our check, as it did no better between like cases than predicting no change. On Si its +1/0 levels were on average 0.31 eV too low (28%), and its 0/−1 levels 0.13 eV too high (12%). On SiC those of a C adatom over a second-layer C, which may not be the measured centre, were 2.01 eV too high (62%). Against 46 measured levels of main-group defects in bulk crystals, placed in the middle of such stacks' channels, HSE06 gave a value for 43, and was 0.13 eV off on average (7% of the gap). That missed our marks, but beat predicting no change between like cases. Against 24 measured levels of transition metals placed likewise, HSE06 was 0.18 eV off on average (13% of the gap). That passed our check. Against 9 measured levels in insulators, which are less surely assigned, HSE06 gave a value for 7, and was 0.54 eV off on average (8% of the insulator's calculated gap), mostly too low. That missed our marks, but beat predicting no change between like cases. Against 36 measured valence offsets at insulators, HSE06 was 0.73 eV off on average (36% of their size), mostly too low. That missed our marks, but beat predicting no change between like cases. HSE06's isotropic hyperfine couplings were a median of 22% from 9 measured ones. That missed our marks, but beat predicting no change between like cases. This stack's HSE06 barrier for holes from Si into amorphous SiO₂, as a mean over its interfaces, is 0.61 eV (14%) under the median of 4 laboratories' measurements. This stack's HSE06 barrier for holes from amorphous HfO₂ into amorphous SiO₂, as a mean over its interfaces, is 0.54 eV (53%) under the median of 2 laboratories' measurements. This stack's HSE06 barrier for electrons from the valence edge of Si into amorphous SiO₂, as a mean over its interfaces, is 0.63 eV (15%) under the median of 2 laboratories' measurements. A 4×4 k-mesh moved r²SCAN's formation energies of seven defects by up to 0.03 eV (about 1%) in a stack on Si that is 12 Å wide, and a Si vacancy's by 0.18 eV (about 5%) in one of 11 Å. The search for forms had one round unless the method says two, and it can miss a lower one, above all in a glass. After one round, a harder search put some charge over 0.1 eV lower in r²SCAN in 18 of 70 random defects, by 0.55 eV on average (19% of those formation energies) and up to 1.3. After two, a third round did so in 8 of 50 others, by 0.47 eV on average (23% of those formation energies) and up to 1.0. A state with fewer than two unpaired electrons had our DFT code's light search for lower electronic states, and its standard one lowered none of 180 such states. In 139 defects, VASP's r²SCAN levels on the same structures differed by 0.02 eV on average (0.8% of the first layer's HSE06 gap).", "notes": ["No vacancy was annealed. An ionic glass can close up around an ionised one, so charge +2 may reach lower forms, which would raise its levels. In two bulk cells of amorphous IGZO, anneals gained 0.5 to 0.9 eV, though much of that may have been the glass's own ageing.", "The defect may have further levels in its own layer's wider gap, since a charge whose orbital lies in the bands of Si can't be kept on it here.", "At a level outside the gap of Si, one of the two charges would in time give its carrier to those bands. It stays at the defect here, since this thin cell's gap is wider or its own atoms hold it."], "conventions": "Edges, levels and orbitals count from each functional's own valence edge of Si, where that layer comes nearest to the defect. A formation energy has the Fermi level there, and exchanges atoms with O₂ molecules. Atoms keep their numbers in the clean stack. The near atoms' places count from the defect's centre, with z across the layers. Each is at its periodic image nearest that, so a bond may cross the cell's edge. An IAO charge is an atom's charge in our DFT code's intrinsic atomic orbitals. A distortion includes any shift of whole layers against each other, which so small a cell can exaggerate.", "the_site_in_the_clean_stack_in_HSE06": {"atoms": [{"atom": "O235", "bonds_angstrom": ["Si 1.602", "Hf 2.093", "Hf 2.230"], "bond_angles_degrees": [94.1, 124.8, 139.7], "iao_charge": -0.86}], "distances_between_its_neighbours_angstrom": [3.17, 3.41, 3.47]}, "band_edges_eV": {"HSE06": {"Si": {"valence": 0.0, "conduction": 1.13}, "amorphous HfO₂": {"valence": -3.22, "conduction": 2.34}, "amorphous SiO₂": {"valence": -3.86, "conduction": 3.62}}, "HISS": {"Si": {"valence": 0.0, "conduction": 1.41}, "amorphous HfO₂": {"valence": -3.63, "conduction": 2.73}, "amorphous SiO₂": {"valence": -4.38, "conduction": 4.17}}, "TASK": {"Si": {"valence": 0.0, "conduction": 1.0}, "amorphous HfO₂": {"valence": -2.97, "conduction": 2.35}, "amorphous SiO₂": {"valence": -3.63, "conduction": 4.87}}, "r²SCAN": {"Si": {"valence": 0.0, "conduction": 0.76}, "amorphous HfO₂": {"valence": -2.72, "conduction": 1.73}, "amorphous SiO₂": {"valence": -3.27, "conduction": 3.09}}, "G₀W₀ from HSE06, in the bulk crystal, on HSE06's scale, with no like correction to the defect's levels": {"known_error": "G₀W₀'s edges aren't shown to be better than the hybrids'. It has no vertex terms or vibrations, its gap of Si is 1.41 eV, or 26% over the 1.12 measured at room temperature, and a start from r²SCAN made seven crystals' gaps 6 to 15% narrower.", "Si": {"valence": -0.55, "conduction": 0.86}}}, "lowest held charges as the Fermi level rises through the gap of Si": {"HSE06": ["+2", "0"], "HISS": ["+2", "0"], "TASK": ["0"], "r²SCAN": ["0"]}, "charge_transition_levels": [{"charges": "+2/+1", "eV": {"HSE06": 1.11, "HISS": 1.31, "TASK": 0.99, "r²SCAN": 0.74}, "against Si": {"in the gap": ["HSE06", "HISS", "TASK", "r²SCAN"]}, "in_HSE06": {"both_charges_can_be_the_lowest": false, "note": "The two charges differ in their bonds, so the distortion and any relaxation energy include that rebonding, which may have a barrier.", "from the edges of Si, eV": {"over_valence": 1.11, "under_conduction": 0.01}, "from the edges of amorphous HfO₂, eV": {"over_valence": 4.33, "under_conduction": 1.23}, "from the edges of amorphous SiO₂, eV": {"over_valence": 4.97, "under_conduction": 2.5}, "eV in a cell of twice the area": 1.09}}, {"charges": "+2/0", "eV": {"HSE06": 0.07, "HISS": 0.24, "TASK": -0.07, "r²SCAN": -0.21}, "against Si": {"in the gap": ["HSE06", "HISS"], "under the valence edge": ["TASK", "r²SCAN"]}, "in_HSE06": {"both_charges_can_be_the_lowest": true, "mass_weighted_distortion_angstrom_root_u": 10.2, "note": "The two charges differ in their bonds, so the distortion and any relaxation energy include that rebonding, which may have a barrier.", "from the edges of Si, eV": {"over_valence": 0.07, "under_conduction": 1.06}, "from the edges of amorphous HfO₂, eV": {"over_valence": 3.29, "under_conduction": 2.27}, "from the edges of amorphous SiO₂, eV": {"over_valence": 3.93, "under_conduction": 3.55}, "eV in a cell of twice the area": 0.08}}, {"charges": "+1/0", "eV": {"HSE06": -0.97, "HISS": -0.83, "TASK": -1.13, "r²SCAN": -1.15}, "against Si": {"under the valence edge": ["HSE06", "HISS", "TASK", "r²SCAN"]}, "in_HSE06": {"both_charges_can_be_the_lowest": false, "mass_weighted_distortion_angstrom_root_u": 9.5, "note": "The two charges differ in their bonds, so the distortion and any relaxation energy include that rebonding, which may have a barrier.", "from the edges of Si, eV": {"over_valence": -0.97, "under_conduction": 2.1}, "from the edges of amorphous HfO₂, eV": {"over_valence": 2.24, "under_conduction": 3.31}, "from the edges of amorphous SiO₂, eV": {"over_valence": 2.88, "under_conduction": 4.59}, "eV in a cell of twice the area": -0.92}}], "U = E(q+1) + E(q−1) − 2E(q), in eV, by q": {"+1": {"HSE06": -2.08, "HISS": -2.14, "TASK": -2.12, "r²SCAN": -1.89}}, "charge_states": [{"charge": "+2", "formation_energy_eV": {"HSE06": 5.32, "HISS": 5.44, "r²SCAN": 6.09}, "in_HSE06": {"net_spin_moment_mu_B": 0, "atoms": [{"atom": "Si181", "bonds_angstrom": {"O267": 1.62, "O159": 1.625, "O209": 1.627, "O210": 1.696}, "bond_angles_degrees": [90.5, 105.2, 107.5, 108.3, 119.2, 126.8], "iao_charge": 1.76, "iao_charge_in_the_clean_stack": 1.77}, {"atom": "Hf278", "bonds_angstrom": {"O157": 1.937, "O184": 1.964, "O226": 2.093, "O191": 2.22, "O186": 2.234, "O145": 2.257}, "iao_charge": 1.6, "iao_charge_in_the_clean_stack": 1.61}, {"atom": "Hf202", "bonds_angstrom": {"O233": 1.952, "O188": 1.988, "O167": 2.022, "O191": 2.098, "O226": 2.13, "O133": 2.454}, "iao_charge": 1.54, "iao_charge_in_the_clean_stack": 1.55}], "distances_across_the_defect_angstrom": {"Hf278–Hf202": 3.37, "Si181–Hf202": 4.28, "Si181–Hf278": 4.41}, "new_bonds_angstrom": {"Si181–O210": 1.7}, "largest_move_of_a_host_atom_angstrom": {"within 5 Å": 0.95, "beyond": 0.35}, "localised_orbitals": [{"eV": 1.97, "spin": "both", "filling": 0.0, "share_on_the_near_atoms": 0.56, "largest_shares": {"Hf278": 0.17, "Hf202": 0.12, "O226": 0.06, "Hf136": 0.05}}], "included_correction_for_periodic_images_eV": -0.21, "near_atoms_angstrom": {"O226": [-0.31, 1.36, -1.51], "Hf278": [-0.93, 1.94, 0.4], "O191": [-2.25, 0.27, -0.22], "Hf202": [-1.24, -0.53, -1.88], "O267": [0.83, -2.12, 0.71], "Si181": [2.16, -1.2, 0.63], "O159": [2.35, -0.75, -0.92], "O209": [1.96, -0.06, 1.77], "O188": [0.21, -1.85, -2.2], "O145": [1.21, 2.54, 0.83], "O133": [-1.5, -2.51, -0.45], "Si224": [-0.66, -2.84, 0.92], "O157": [-0.99, 1.81, 2.33], "O194": [-0.03, -0.76, 3.24], "O232": [-1.48, -2.56, 2.23], "Si228": [1.59, -0.52, 3.35], "Hf148": [2.06, -1.47, -2.93], "O167": [-1.33, 0.4, -3.67], "O186": [-3.1, 2.41, 0.56], "O184": [-1.09, 3.88, 0.15], "O233": [-2.77, -1.5, -2.59], "O210": [3.77, -1.74, 0.69]}}, "change of HSE06's formation energy in a cell of twice the area, eV": -0.05, "higher_forms_without_the_electronic_search": {"r²SCAN": [{"eV_higher": 0.42, "net_spin_moment_mu_B": 0, "new_bonds_angstrom": {"O124–Hf150": 2.82, "Hf126–O207": 2.31, "O162–Hf206": 2.49, "Si181–O210": 1.69, "O193–Hf283": 2.73, "Hf204–O227": 2.6}, "broken_bonds_angstrom": {"Hf123–O193": 3.61, "O133–Hf206": 3.67, "Hf141–O233": 3.38, "O146–Hf148": 2.84, "O159–Hf250": 2.92, "O186–Hf278": 3.56, "O192–Hf266": 3.52}}]}}, {"charge": "+1", "formation_energy_eV": {"HSE06": 6.43, "HISS": 6.75, "r²SCAN": 6.83}, "in_HSE06": {"net_spin_moment_mu_B": 1, "atoms": [{"atom": "Si181", "bonds_angstrom": {"O159": 1.663, "O209": 1.668, "O267": 1.712}, "bond_angles_degrees": [98.7, 100.8, 114.6], "iao_charge": 1.29, "iao_charge_in_the_clean_stack": 1.77}, {"atom": "Hf278", "bonds_angstrom": {"O157": 1.942, "O184": 1.98, "O226": 2.084, "O186": 2.231, "O191": 2.24, "O145": 2.271}, "iao_charge": 1.62, "iao_charge_in_the_clean_stack": 1.61}, {"atom": "Hf202", "bonds_angstrom": {"O233": 1.976, "O188": 1.998, "O167": 2.046, "O191": 2.086, "O226": 2.157, "O133": 2.402}, "iao_charge": 1.55, "iao_charge_in_the_clean_stack": 1.55}], "distances_across_the_defect_angstrom": {"Hf278–Hf202": 3.38, "Si181–Hf202": 4.08, "Si181–Hf278": 4.36}, "largest_move_of_a_host_atom_angstrom": {"within 5 Å": 1.03, "beyond": 0.18}, "hirshfeld_spins": {"Si181": 0.57, "O267": 0.09}, "hyperfine_couplings_MHz": [{"atom": "Si181", "isotope": "Si-29", "isotropic": -1203.1, "principal_values": [-1314.8, -1148.3, -1146.3]}, {"atom": "O267", "isotope": "O-17", "isotropic": -67.4, "principal_values": [-94.2, -54.6, -53.3]}, {"atom": "O210", "isotope": "O-17", "isotropic": -60.7, "principal_values": [-82.4, -49.9, -49.8]}, {"atom": "O209", "isotope": "O-17", "isotropic": -22.3, "principal_values": [-39.8, -13.7, -13.3]}], "localised_orbitals": [{"eV": -1.1, "spin": "up", "filling": 1.0, "share_on_the_near_atoms": 0.75, "largest_shares": {"Si181": 0.51, "O267": 0.1, "O210": 0.1}}, {"eV": 1.84, "spin": "down", "filling": 0.0, "share_on_the_near_atoms": 0.55, "largest_shares": {"Si181": 0.34, "O267": 0.07, "O210": 0.05}}], "included_correction_for_periodic_images_eV": -0.05, "near_atoms_angstrom": {"O267": [0.23, -1.43, 0.47], "O226": [-0.29, 1.39, -1.51], "Hf278": [-0.91, 2.0, 0.39], "Hf202": [-1.22, -0.53, -1.84], "O191": [-2.26, 0.33, -0.25], "Si181": [1.93, -1.31, 0.64], "O159": [2.36, -0.84, -0.9], "O209": [1.99, -0.09, 1.78], "Si224": [-0.83, -2.64, 0.81], "O188": [0.2, -1.88, -2.25], "O145": [1.22, 2.67, 0.83], "O133": [-1.73, -2.51, -0.56], "O157": [-0.96, 1.87, 2.32], "O194": [0.01, -0.82, 3.27], "O232": [-1.59, -2.51, 2.19], "Si228": [1.62, -0.53, 3.34], "Hf148": [2.08, -1.46, -2.91], "O167": [-1.33, 0.42, -3.64], "O186": [-3.08, 2.47, 0.55], "O184": [-1.07, 3.96, 0.17], "O233": [-2.71, -1.48, -2.72]}}, "change of HSE06's formation energy in a cell of twice the area, eV": -0.07, "higher_forms_without_the_electronic_search": {"HSE06": [{"eV_higher": 0.09, "net_spin_moment_mu_B": 1, "new_bonds_angstrom": {"Si181–O210": 1.71}}], "r²SCAN": [{"eV_higher": 0.14, "net_spin_moment_mu_B": 1, "new_bonds_angstrom": {"Si181–O210": 1.71}}]}}, {"charge": "0", "formation_energy_eV": {"HSE06": 5.46, "HISS": 5.92, "r²SCAN": 5.68}, "in_HSE06": {"net_spin_moment_mu_B": 0, "atoms": [{"atom": "Si181", "bonds_angstrom": {"O267": 1.669, "O209": 1.678, "O159": 1.694, "Hf278": 3.006, "Hf202": 3.18}, "iao_charge": 1.08, "iao_charge_in_the_clean_stack": 1.77}, {"atom": "Hf278", "bonds_angstrom": {"O157": 1.96, "O184": 2.045, "O226": 2.092, "O191": 2.224, "O186": 2.301, "O145": 2.306, "Si181": 3.006}, "iao_charge": 1.47, "iao_charge_in_the_clean_stack": 1.61}, {"atom": "Hf202", "bonds_angstrom": {"O233": 1.979, "O188": 2.004, "O167": 2.049, "O191": 2.068, "O226": 2.168, "O133": 2.545, "Si181": 3.18}, "iao_charge": 1.46, "iao_charge_in_the_clean_stack": 1.55}], "distances_across_the_defect_angstrom": {"Si181–Hf278": 3.01, "Si181–Hf202": 3.18, "Hf278–Hf202": 3.21}, "new_bonds_angstrom": {"Si181–Hf278": 3.01}, "largest_move_of_a_host_atom_angstrom": {"within 5 Å": 0.4, "beyond": 0.11}, "localised_orbitals": [{"eV": -1.69, "spin": "both", "filling": 1.0, "share_on_the_near_atoms": 0.89, "largest_shares": {"Si181": 0.39, "Hf278": 0.1, "O267": 0.08, "O209": 0.07}}], "included_correction_for_periodic_images_eV": 0.0, "near_atoms_angstrom": {"Si181": [1.09, -0.48, 0.36], "Hf278": [-0.86, 1.8, 0.4], "O267": [0.61, -2.02, 0.76], "Hf202": [-1.17, -0.44, -1.88], "O191": [-2.31, 0.27, -0.31], "O226": [-0.49, 1.61, -1.65], "O159": [2.27, -0.73, -0.83], "O209": [1.84, 0.04, 1.76], "O188": [0.22, -1.85, -2.19], "O145": [1.25, 2.6, 0.85], "O133": [-1.6, -2.53, -0.49], "Si224": [-0.79, -2.84, 0.91], "O157": [-1.01, 1.82, 2.35], "O194": [-0.04, -0.86, 3.28], "Si228": [1.58, -0.55, 3.26], "O232": [-1.62, -2.6, 2.24], "Hf148": [2.11, -1.46, -2.83], "O186": [-3.08, 2.41, 0.54], "O167": [-1.28, 0.42, -3.74], "O184": [-1.06, 3.83, 0.18], "O233": [-2.61, -1.49, -2.72]}}, "change of HSE06's formation energy in a cell of twice the area, eV": -0.02, "higher_forms_without_the_electronic_search": {"r²SCAN": [{"eV_higher": 0.73, "net_spin_moment_mu_B": 0, "new_bonds_angstrom": {"Si181–Hf202": 3.06, "Si181–Hf278": 3.15, "Si198–O209": 1.77}, "broken_bonds_angstrom": {"O192–Si198": 2.93}}, {"eV_higher": 1.57, "net_spin_moment_mu_B": 0, "new_bonds_angstrom": {"Hf202–O267": 2.47}}, {"eV_higher": 2.83, "net_spin_moment_mu_B": 0, "new_bonds_angstrom": {"Si181–O210": 1.75}}]}}], "to_add_to_HSE06's_formation_energies_eV": {"with O from amorphous HfO₂ that is in equilibrium with the element Hf": -5.2, "with O from amorphous SiO₂ that is in equilibrium with the element Si": -4.29}, "agreement_of_the_functionals": {"formation_energies_of_one_sign": "3 of 3"}, "run_times": ["r²SCAN relaxation in our DFT code, 15 runs (288 to 289 atoms): 156 to 2,584 s each on 16 vCPUs (AMD EPYC, AMD EPYC 9755, Intel Xeon).", "search of the defect's forms with the learned potential PET-MAD, 2 runs (288 atoms): 338 to 614 s each on 16 vCPUs (AMD EPYC).", "r²SCAN single point with a search for lower states in our DFT code, 5 runs (288 to 289 atoms): 184 to 357 s each on 32 vCPUs (AMD EPYC, AMD EPYC 9755).", "r²SCAN rough single points on the proposed forms in our DFT code, 3 runs (288 atoms): 123 to 483 s each on 16 vCPUs (AMD EPYC, Intel Xeon, Intel Xeon Platinum 8488C).", "r²SCAN relaxation in our DFT code, 2 runs (288 to 289 atoms): 15 to 34 s each on one H100.", "relaxations with a learned potential, and not DFT, 6 runs (288 atoms): 7 to 13 s each on one shared H100.", "HSE06 relaxation in our DFT code, 2 runs (288 to 289 atoms): 481 to 954 s each on 32 vCPUs (AMD EPYC).", "HSE06 single point with a search for lower states in our DFT code, 6 runs (288 to 289 atoms): 65 to 196 s each on one H100.", "HSE06 relaxation in our DFT code, 6 runs (288 to 577 atoms): 23 to 169 s each on one H100.", "HISS single point with a search for lower states in our DFT code, 3 runs (288 atoms): 79 to 96 s each on one H100.", "HISS single point with a search for lower states in our DFT code (289 atoms): 100 s on one H200.", "TASK single point with a search for lower states in our DFT code, 3 runs (288 atoms): 20 to 34 s each on one H100.", "TASK single point with a search for lower states in our DFT code (289 atoms): 215 s on 32 vCPUs (AMD EPYC).", "HSE06 relaxation in our DFT code (578 atoms): 81 s on one H200."]}